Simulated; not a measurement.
{"material": "amorphous SiO₂/largely crystalline HfO₂ with an oxide layer of 75% Ta and 25% Sn", "family": "dipole layers between amorphous silica and largely crystalline hafnia", "design": {"dopant": "Ta", "codopant": "Sn", "share": 25}, "added_cations_1e14_per_cm2": {"Sn": 1.81, "Ta": 5.44}, "method": "Learned potentials made this structure. NEP89 quenched the two films, and PET-MAD relaxed them, and then, with every mass set to 25 u, melted the middle of the stack at 5000 K, held it at 3200 K for 4.5 ps, cooled it to 1400 K in 9 ps and then to 100 K, and relaxed it. r²SCAN at 500 eV (PAW, Γ point, dipole correction) then relaxed it for up to 12 steps, towards 0.12 eV/Å. Atoms tagged 0 stayed where the potentials put them, and those tagged 2 moved as one body. The undoped stacks' and crystalline oxides' values were calculated beforehand in the DFT code, with the same PAW files. A threshold shift is the vacuum step of a blank, which is the same stack with a layer of HfO₂, less this stack's.", "check_against_measurements": "This method missed its check: for six elements, differences between mean shifts were 0.32 V off, where 0.25 was allowed and predicting no change gives 0.44. That supports a large change's direction, and not its size. The other quantities are unchecked. No measured shift was compared for Sn.", "limits": "There is no silicon channel, gate metal or fixed charge, and the layer was put at the interface by hand. The potentials have no explicit long-range electrostatics. PET-MAD's energies favour large dipoles more than r²SCAN's do, so it probably exaggerates differences between layers. The slab's free faces can set its gap. The melt's height is fixed by an assumed volume for each oxide, which the added thickness mostly repeats.", "note": "This is one small glass. Its step scatters from glass to glass by 0.6 to 1.2 V, depending on the layer, so only the mean of many is a prediction. A state's shares are as the DFT code divides it among the atoms, and another division would give other shares.", "zero_of_the_shifts": "The blank only adds HfO₂ to HfO₂, which should shift nothing, yet its vacuum step lies 0.26 ± 0.05 V from that of the stack with no layer, for an unknown cause. So the zero of these shifts is unsure by about that much, and those from the blank were mostly more negative than the measured ones. This layer's mean shift is negative from the blank and positive from the stack with no layer, so the calculation doesn't show which way it moves a threshold.", "threshold_shift_of_all_cells_V": {"mean": -0.155, "standard_error": 0.073, "cells": 118, "mean_from_the_stack_with_no_layer": 0.145}, "r2SCAN": {"vacuum_step_hafnia_less_silica_eV": -1.473, "slab_gap_eV": 1.685, "highest_filled_state_shares": {"Si": 0.01, "O": 0.95, "Hf": 0.01, "Sn": 0.0, "Ta": 0.02}, "lowest_empty_state_shares": {"Si": 0.01, "O": 0.49, "Hf": 0.02, "Sn": 0.41, "Ta": 0.07}, "threshold_shift_V": 0.511, "largest_force_left_eV_per_angstrom": 0.554, "dopants": {"Sn": {"effective_coordination_number": 4.37, "oxygen_bond_angstrom": 2.003, "share_of_its_oxygens_on_Si": 0.44, "share_of_its_oxygens_on_Hf": 0.0}, "Ta": {"effective_coordination_number": 4.57, "oxygen_bond_angstrom": 1.904, "share_of_its_oxygens_on_Si": 0.16, "share_of_its_oxygens_on_Hf": 0.48}}, "Si_O_Si_bridges": 45, "oxygens_on_one_Si": 7, "O_O_bonds": 0}, "structure_from_the_learned_potentials": {"cell_angstrom": [10.5, 10.5, 29.0], "elements": "Si O Si O O Si Si O Si O O O O Si O Si O O O O Si O Si O O Si Si Si O O O O Si O O Si O O O Si O O O Si O Si O O O O O O O Si Si O O O O O O O Si Si Si O Si O O Si O O Hf Hf Hf Hf Hf O O O Hf Hf O Hf Hf O O O O O O Hf O O O O O O Hf Hf O Hf O O O O O O Hf O O O Hf O Hf O Hf Hf O O O O O Hf O Hf O O O O O Hf Hf O Hf Hf O O O O O O O O Sn Sn O Ta Ta O O O Ta O O O O O O Ta Ta O O O O Ta O O O O O", "tags": "111100101001000000000101111000010101001010100010101100110001111111110011222122222111221121121212111112121112121222121121221212121221122121112122111111111111111111111111111", "positions_angstrom": [[7.267, 4.81, 8.842], [5.298, 10.362, 13.835], [1.957, 2.166, 12.287], [1.838, 7.951, 16.834], [0.617, 8.298, 5.492], [5.634, 7.336, 8.172], [5.879, 3.58, 11.344], [6.863, 6.361, 8.622], [8.681, 9.154, 10.57], [8.092, 10.269, 7.568], [0.619, 5.64, 5.627], [5.21, 7.862, 9.658], [3.835, 1.949, 5.001], [0.667, 4.243, 6.457], [4.625, 6.351, 7.346], [8.202, 0.136, 5.973], [4.425, 3.103, 7.243], [7.179, 9.641, 5.162], [0.771, 4.534, 8.056], [8.822, 2.155, 8.202], [4.677, 1.736, 8.081], [6.337, 3.874, 9.773], [8.435, 2.931, 6.835], [2.15, 10.066, 9.72], [6.812, 4.52, 12.285], [2.839, 4.617, 11.084], [3.331, 0.52, 10.318], [1.352, 7.004, 6.088], [7.817, 1.752, 5.851], [5.42, 7.312, 5.0], [9.778, 3.491, 6.135], [0.242, 6.346, 10.068], [3.579, 0.453, 5.644], [8.55, 1.617, 12.01], [2.006, 3.444, 6.025], [5.317, 8.841, 10.976], [9.753, 10.49, 5.493], [1.272, 7.04, 7.721], [1.89, 3.283, 11.115], [5.799, 8.831, 5.566], [4.683, 10.192, 10.387], [2.869, 7.014, 5.539], [2.991, 1.026, 11.809], [7.788, 0.97, 8.616], [6.238, 1.427, 8.405], [0.658, 9.84, 5.989], [8.664, 5.002, 9.623], [2.009, 0.063, 5.435], [8.359, 7.542, 10.629], [0.725, 9.852, 7.598], [7.97, 0.055, 9.93], [9.52, 9.755, 11.854], [3.978, 0.544, 7.222], [3.627, 3.347, 5.847], [8.036, 5.125, 13.14], [9.997, 8.968, 9.538], [5.976, 8.555, 7.159], [4.214, 4.76, 5.248], [7.401, 4.099, 7.358], [2.212, 6.752, 14.671], [8.708, 4.138, 14.198], [3.732, 1.803, 9.393], [9.231, 6.166, 10.606], [1.225, 5.87, 8.893], [9.881, 0.838, 11.584], [4.371, 4.203, 11.318], [0.595, 10.094, 9.212], [2.586, 5.467, 9.712], [4.566, 9.791, 5.083], [4.319, 6.324, 5.744], [5.876, 2.047, 11.802], [2.363, 5.351, 12.455], [6.841, 4.538, 22.468], [9.428, 2.784, 23.567], [4.178, 9.787, 23.559], [2.628, 4.438, 18.424], [9.43, 9.784, 23.564], [8.281, 1.038, 23.992], [5.432, 6.285, 21.984], [2.71, 6.286, 22.179], [1.594, 4.538, 22.471], [5.088, 6.322, 19.885], [4.057, 1.075, 20.241], [0.035, 2.855, 19.9], [9.427, 6.283, 23.566], [5.472, 4.54, 23.943], [9.939, 7.49, 15.302], [1.312, 4.573, 20.31], [0.222, 8.039, 23.933], [1.28, 9.969, 18.457], [0.97, 5.821, 18.01], [1.594, 8.038, 22.463], [1.323, 1.084, 20.402], [8.28, 4.538, 23.995], [4.364, 8.307, 12.222], [0.221, 4.533, 23.941], [9.335, 7.932, 20.066], [1.313, 2.754, 18.361], [2.615, 8.274, 18.613], [2.631, 1.09, 18.788], [6.835, 2.655, 18.539], [6.843, 8.032, 22.465], [4.019, 4.548, 19.953], [2.707, 2.789, 22.183], [6.594, 0.974, 20.367], [7.465, 8.098, 16.514], [6.271, 6.531, 18.311], [0.183, 2.78, 21.985], [5.267, 2.821, 19.845], [7.962, 6.283, 22.173], [4.069, 8.099, 20.152], [5.428, 2.795, 21.983], [6.844, 1.037, 22.465], [2.707, 9.788, 22.171], [10.392, 9.74, 19.835], [5.47, 1.039, 23.932], [4.806, 5.961, 16.302], [5.178, 9.832, 19.902], [8.281, 8.03, 23.992], [8.252, 1.237, 16.831], [7.957, 2.789, 22.178], [3.031, 8.041, 23.99], [9.297, 1.231, 19.725], [4.178, 2.789, 23.569], [1.323, 7.975, 20.19], [1.592, 1.037, 22.465], [7.338, 1.833, 14.48], [3.031, 1.036, 23.99], [6.486, 9.89, 18.354], [0.18, 9.788, 21.979], [5.472, 8.038, 23.936], [7.769, 8.018, 18.602], [7.568, 4.651, 18.138], [3.03, 4.54, 24.0], [4.179, 6.288, 23.569], [10.316, 6.14, 19.705], [5.43, 9.783, 21.976], [6.604, 8.093, 20.342], [9.252, 4.363, 19.744], [6.52, 4.612, 20.238], [0.187, 6.282, 21.986], [10.406, 1.702, 15.136], [0.221, 1.032, 23.939], [7.954, 9.784, 22.183], [6.967, 0.667, 12.884], [1.87, 1.238, 15.416], [0.912, 4.756, 15.325], [7.756, 0.851, 18.517], [8.165, 8.0, 14.854], [4.758, 7.844, 15.343], [6.247, 4.722, 16.637], [2.387, 2.822, 13.746], [0.895, 6.539, 16.046], [3.691, 6.428, 18.239], [4.428, 5.195, 14.435], [7.909, 9.6, 14.05], [0.026, 0.92, 10.039], [3.783, 9.911, 18.334], [9.219, 5.619, 12.126], [2.61, 4.878, 14.284], [8.783, 2.588, 15.371], [8.828, 3.737, 16.912], [8.854, 6.327, 18.211], [0.566, 1.41, 12.53], [7.5, 6.495, 13.913], [4.113, 9.01, 14.012], [3.867, 2.687, 18.305], [3.148, 4.727, 16.474], [2.56, 9.967, 14.441], [8.958, 9.704, 18.41], [6.778, 9.283, 11.588]]}, "structure_after_r2SCAN": {"cell_angstrom": [10.5, 10.5, 29.0], "elements": "Si O Si O O Si Si O Si O O O O Si O Si O O O O Si O Si O O Si Si Si O O O O Si O O Si O O O Si O O O Si O Si O O O O O O O Si Si O O O O O O O Si Si Si O Si O O Si O O Hf Hf Hf Hf Hf O O O Hf Hf O Hf Hf O O O O O O Hf O O O O O O Hf Hf O Hf O O O O O O Hf O O O Hf O Hf O Hf Hf O O O O O Hf O Hf O O O O O Hf Hf O Hf Hf O O O O O O O O Sn Sn O Ta Ta O O O Ta O O O O O O Ta Ta O O O O Ta O O O O O", "tags": "111100101001000000000101111000010101001010100010101100110001111111110011222122222111221121121212111112121112121222121121221212121221122121112122111111111111111111111111111", "positions_angstrom": [[7.294, 4.828, 8.814], [5.176, 10.492, 13.697], [1.973, 2.319, 12.056], [1.822, 8.334, 16.534], [0.617, 8.298, 5.492], [5.634, 7.336, 8.172], [5.876, 3.698, 11.301], [6.863, 6.361, 8.622], [8.607, 9.167, 10.626], [8.092, 10.269, 7.568], [0.619, 5.64, 5.627], [5.196, 7.868, 9.658], [3.835, 1.949, 5.001], [0.667, 4.243, 6.457], [4.625, 6.351, 7.346], [8.202, 0.136, 5.973], [4.425, 3.103, 7.243], [7.179, 9.641, 5.162], [0.771, 4.534, 8.056], [8.822, 2.155, 8.202], [4.677, 1.736, 8.081], [6.348, 3.922, 9.753], [8.435, 2.931, 6.835], [2.157, 10.031, 9.721], [6.767, 4.658, 12.257], [2.865, 4.738, 10.95], [3.344, 0.497, 10.263], [1.352, 7.004, 6.088], [7.817, 1.752, 5.851], [5.42, 7.312, 5.0], [9.778, 3.491, 6.135], [0.293, 6.342, 10.066], [3.579, 0.453, 5.644], [8.585, 1.732, 12.05], [2.006, 3.444, 6.025], [5.366, 8.839, 10.962], [9.753, 10.49, 5.493], [1.272, 7.04, 7.721], [1.859, 3.418, 10.926], [5.799, 8.831, 5.566], [4.705, 10.208, 10.436], [2.869, 7.014, 5.539], [2.946, 1.102, 11.724], [7.788, 0.97, 8.616], [6.238, 1.427, 8.405], [0.658, 9.84, 5.989], [8.707, 5.006, 9.573], [2.009, 0.063, 5.435], [8.382, 7.533, 10.598], [0.725, 9.852, 7.598], [8.047, 0.165, 9.981], [9.51, 9.802, 11.894], [3.978, 0.544, 7.222], [3.627, 3.347, 5.847], [7.981, 5.344, 13.069], [9.969, 9.02, 9.594], [5.976, 8.555, 7.159], [4.214, 4.76, 5.248], [7.401, 4.099, 7.358], [2.185, 7.176, 14.391], [8.593, 4.436, 14.236], [3.723, 1.802, 9.385], [9.266, 6.17, 10.554], [1.237, 5.878, 8.851], [9.804, 0.864, 11.507], [4.348, 4.265, 11.284], [0.596, 10.085, 9.204], [2.665, 5.55, 9.576], [4.566, 9.791, 5.083], [4.319, 6.324, 5.744], [5.837, 2.151, 11.721], [2.322, 5.494, 12.268], [6.504, 4.913, 22.279], [9.091, 3.16, 23.377], [3.841, 10.162, 23.37], [2.323, 4.788, 18.274], [9.093, 10.159, 23.375], [7.944, 1.413, 23.803], [5.095, 6.66, 21.794], [2.373, 6.662, 21.99], [1.257, 4.913, 22.281], [4.765, 6.699, 19.718], [3.728, 1.446, 20.083], [-0.293, 3.226, 19.71], [9.09, 6.658, 23.377], [5.135, 4.915, 23.754], [9.846, 7.905, 15.171], [1.004, 4.959, 20.07], [-0.116, 8.415, 23.743], [0.968, 10.323, 18.238], [0.689, 6.29, 17.777], [1.257, 8.413, 22.274], [0.975, 1.439, 20.204], [7.943, 4.913, 23.805], [4.404, 8.355, 12.241], [-0.116, 4.908, 23.751], [8.991, 8.318, 19.914], [1.005, 3.109, 18.162], [2.309, 8.639, 18.427], [2.308, 1.448, 18.659], [6.526, 3.001, 18.414], [6.506, 8.408, 22.275], [3.704, 4.895, 19.784], [2.37, 3.165, 21.994], [6.257, 1.312, 20.169], [7.3, 8.336, 16.327], [5.933, 6.895, 18.084], [-0.154, 3.155, 21.795], [4.93, 3.178, 19.669], [7.625, 6.658, 21.983], [3.714, 8.475, 19.962], [5.092, 3.171, 21.794], [6.508, 1.412, 22.276], [2.37, 10.163, 21.982], [10.084, 10.109, 19.652], [5.133, 1.414, 23.742], [4.657, 6.287, 16.286], [4.844, 10.183, 19.725], [7.944, 8.405, 23.803], [7.856, 1.542, 16.678], [7.62, 3.164, 21.989], [2.694, 8.416, 23.8], [8.974, 1.596, 19.544], [3.841, 3.164, 23.38], [0.972, 8.333, 19.969], [1.255, 1.412, 22.276], [7.085, 2.232, 14.36], [2.694, 1.411, 23.801], [6.169, 10.203, 18.181], [-0.157, 10.164, 21.79], [5.135, 8.413, 23.746], [7.466, 8.38, 18.448], [7.281, 5.002, 18.079], [2.693, 4.916, 23.811], [3.842, 6.663, 23.379], [10.01, 6.546, 19.554], [5.093, 10.158, 21.787], [6.249, 8.427, 20.142], [8.948, 4.741, 19.616], [6.2, 5.004, 20.028], [-0.15, 6.658, 21.796], [10.16, 1.89, 15.27], [-0.116, 1.408, 23.749], [7.617, 10.16, 21.993], [6.892, 0.913, 12.876], [1.271, 1.307, 14.468], [0.77, 5.214, 15.009], [7.414, 1.184, 18.402], [8.051, 8.301, 14.707], [4.698, 8.164, 15.283], [6.006, 4.955, 16.528], [2.268, 2.903, 13.599], [0.798, 6.925, 15.87], [3.388, 6.767, 18.107], [4.362, 5.58, 14.345], [7.838, 9.969, 14.009], [0.096, 0.956, 10.06], [3.466, 10.296, 18.153], [9.235, 5.637, 12.078], [2.552, 5.328, 14.136], [8.489, 2.892, 15.379], [8.58, 4.01, 16.894], [8.533, 6.672, 18.102], [0.581, 1.472, 12.492], [7.49, 6.786, 13.713], [3.984, 9.161, 13.931], [3.538, 3.04, 18.113], [2.896, 5.151, 16.297], [2.397, 10.282, 14.4], [8.641, 10.064, 18.235], [6.861, 9.257, 11.5]]}, "run_times": ["melt and quench of 2 cells with the learned potential PET-MAD, 64 runs (171 atoms): 2,475 to 5,397 s each on 4 vCPUs (AMD EPYC, Intel Xeon).", "r²SCAN relaxation, 128 runs (171 atoms): 139 to 2,448 s each on 16 vCPUs (AMD EPYC, Intel Xeon).", "HSE06 single point, 4 runs (171 atoms): 484 to 1,053 s each on 16 vCPUs (AMD EPYC, Intel Xeon)."]}